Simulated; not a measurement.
{"formula": "Ba4AgInI2", "space_group": "P2/m", "property": "magnetic ground state among collinear orders", "method": {"name": "r²SCAN+rVV10", "program": "dft", "known_error": "On metals with no moment on V to Ni or in an f shell in our tests, it told rightly whether a magnet has a net moment or is an antiferromagnet in 4 of 7, gave moments to 7 of 18 that have no magnetic order, and made weak magnets' moments several times too large. Its competing phases and elements may have used any of our builds. Put on one zero, their energies agreed within 0.13 meV per atom in nine of ten, but about one magnetic run in fifty ended in another state."}, "notes": ["The moments are spins alone, and a site's is that within a sphere whose radius is about 0.4 of its atom's shortest bond.", "A label such as Ba2 counts that element's sites, in the structure's order.", "The values with spin–orbit coupling rest on a further run, with no atom moved and the spins started along c. All the others leave it out.", "The polarisation is averaged over about 0.1 eV."], "caution": "Some of these results are doubtful; see the notes after them.", "structure": {"cell": {"a": 8.346, "b": 4.739, "c": 9.287, "beta": 106.98}, "sites": [["Ba", "2m", 0.2508, 0, 0.7681], ["Ba", "2n", 0.2401, 0.5, 0.2243], ["Ag", "1a", 0, 0, 0], ["In", "1e", 0.5, 0.5, 0], ["I", "1f", 0, 0.5, 0.5], ["I", "1g", 0.5, 0, 0.5]], "relaxed_in": "r²SCAN+rVV10", "starting_structure": "a calculated one from the Alexandria database"}, "values": {"magnetic_order": "ferromagnetic", "kind_of_order_is_decided_in_this_method": false, "net_moment_μB_per_formula_unit": 0.65, "magnetisation_T": 0.021, "site_moments_μB": {"Ba2": 0.05, "Ag": 0.05}, "spin_polarisation_at_fermi_level_percent": 44, "with_spin_orbit": {"net_spin_moment_μB_per_formula_unit": 0.77}, "without_it_on_the_same_k_points": {"net_spin_moment_μB_per_formula_unit": 0.78}, "list_of_orders": [{"order": "parallel spins", "energy_meV_per_magnetic_atom": 0}, {"order": "no moments", "energy_meV_per_magnetic_atom": 18.2}]}, "ground_state": {"method": "r²SCAN+rVV10", "program": "dft", "energy_above_hull_meV_per_atom": 77}, "notes_on_the_results": {"notes": ["By their coarse meshes of k-points, the list's energies can be several meV off.", "The magnetic order is undecided, since no order with opposed spins was tried. The values are for parallel spins. DFT often gives a metal weak moments that the real one lacks, so this one's may not be real.", "This is the lowest state found from two collinear starts. The list's distances and energies, per Ag, are from rougher runs with fewer k-points, on the structure relaxed from parallel spins. With the two compared states relaxed and with the full k-points, the best other state lies 16.8 meV per Ag higher. Most of the moment lies outside the spheres of the atoms that count as magnetic, so these energies aren't couplings between those atoms' spins."]}}